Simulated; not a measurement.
{"formula": "GaSe", "space_group": "P6_3mc", "property": "point defect", "of": {"defect": "Br on Se's site", "site": ["Se", "2a", 0, 0, 0.3612]}, "method": {"name": "r²SCAN+rVV10 supercell at one k-point, searched from several starting structures in PBEsol, corrected for its size, and set against HSE06's band edges", "program": "VASP 6.6.1, with our DFT code for the band edges and the permittivity, and pydefect 0.10.1 for the correction"}, "notes": ["Br₂ is taken as no richer than at 1000 K and 1 bar, and all else is at 0 K.", "The remaining notes are on the crystal's structure and ground state.", "The gap in r²SCAN+rVV10 is typically 20 to 30% too narrow, by our tests."], "caution": "Some of these results are doubtful; see the notes after them.", "structure": {"cell": {"a": 3.755, "c": 32.175}, "sites": [["Ga", "2a", 0, 0, 0], ["Ga", "2a", 0, 0, 0.0756], ["Ga", "2b", "1/3", "2/3", 0.2496], ["Ga", "2b", "1/3", "2/3", 0.3252], ["Se", "2a", 0, 0, 0.2137], ["Se", "2a", 0, 0, 0.3612], ["Se", "2b", "1/3", "2/3", 0.464], ["Se", "2b", "1/3", "2/3", 0.6116]], "relaxed_in": "r²SCAN+rVV10", "starting_structure": "a measured one from the Crystallography Open Database"}, "values": {"host_band_gap_eV": 1.86, "stable_charges": [1, 0, -1], "transition_levels": [{"charges": "+1/0", "above_valence_band_eV": 1.19, "below_conduction_band_eV": 0.67}, {"charges": "0/-1", "above_valence_band_eV": 1.25, "below_conduction_band_eV": 0.61}], "formation_energy_with_fermi_level_at_valence_band_top_eV": {"+1": 0.14, "0": 1.33, "-1": 2.59}, "formation_energy_with_fermi_level_in_mid_gap_eV": 1.07, "growth_for_these_energies": {"favours_the_defect": "most", "chemical_potentials_from_elements_at_0_K_eV": {"Br": -1.26, "Se": -1.35}, "in_equilibrium_with": ["elemental Ga", "solid GaBr₂ from Alexandria"]}, "unpaired_electrons": {"+1": 0, "0": 1, "-1": 0}, "capture_of_a_carrier": {"charge_before": 0, "captures": "hole", "zero_phonon_line_eV": 1.19, "relaxation_energy_eV": 0.7, "mean_phonon_energy_meV": 15, "huang_rhys_factor": 47.1, "classical_barrier_to_nonradiative_capture_eV": 0.09, "emission_peak_if_radiative_eV": 0.49, "emission_width_at_300_K_eV": 0.45}}, "ground_state": {"method": "r²SCAN+rVV10", "program": "our DFT code", "energy_above_hull_meV_per_atom": 0, "magnetic_order": "none"}, "notes_on_the_results": {"notes": ["Charges from +1 to −1 were calculated, in a supercell of 144 atoms whose images lie 11.3 Å apart. There, at one mean-value k-point, away from Γ, VASP relaxed 13 defect structures with PBEsol, and then, with r²SCAN+rVV10, the best at each charge that the defect held. A relaxation stops, often at its first step in the second functional, once it is predicted to gain under 4 meV more in the first or 8 meV in the second, and that gain is counted. One that runs out of steps may have up to 50 meV left. The size correction (after Kumagai and Oba) uses a static permittivity taken as 6.0 to 10.3 by axis. In our DFT code's perturbation theory with r²SCAN a polar vibration is too near zero in frequency to fix the permittivity, and that vibration is taken as real and very soft. Of three sites it is on the one that is lowest at a charge of +1, by 0.00 and 0.01 eV in PBEsol. Its other charges were started only there, and on another site its levels may differ. Of the four sites that Se has, only three were calculated.", "Aligned by the mean electrostatic potential, HSE06's valence-band top lies 0.19 eV below r²SCAN+rVV10's, and its conduction-band bottom 0.26 eV above r²SCAN+rVV10's, whose gap is 1.42 eV with the supercell's settings. Unless it is said below, a deep level stays put while those edges move, so its depth changes by that edge's shift.", "At a charge of +1, it has 3 Ga at 2.63 Å, where Se had 3 Ga at 2.46 Å. At a charge of 0, with one unpaired electron and 32% of the atoms' spin on one Ga, it has 2 Ga at 2.53 Å, where Se had 3 Ga at 2.46 Å (of which 1 Ga is now 3.32 Å away), and one Ga atom has moved 1.0 Å away from the defect's site. At a charge of −1, it has 2 Ga at 2.52 Å, where Se had 3 Ga at 2.46 Å (of which 1 Ga is now 3.71 Å away), and one Ga atom has moved 1.4 Å away from the defect's site.", "At a charge of 0 the defect can capture a hole from the valence-band top, which frees 1.19 eV. The atoms then move, by 6.5 amu^½ Å in mass-weighted distance, and give 0.70 eV to phonons, so the emission peaks at 0.49 eV. Of that relaxation, 0.03 eV is the correction for the cell's size, mostly for the ions' polarisation beyond it. The motion and its forces are only those within the cell. By the forces that set off that motion, the phonons' mean energy is 15 meV, and so the Huang–Rhys factor is 47. That makes the band 0.24 eV wide at half its height in the cold, and 0.45 eV at 300 K. The two states' parabolas cross 0.09 eV up, which is the classical barrier to capture without light. Any error in HSE06's gap passes into these energies. Stiff modes rule the phonons' mean energy, so the Huang–Rhys factor is a lower bound. In our tests in GaN, this method's emission peaks were 0.15 to 0.9 eV too low.", "The charge 0 is stable by only 0.03 eV, which is within this method's error, so it may not be stable at all. Only the nearest neighbours are listed, so longer bonds may be left out."], "on_the_method": {"known_error": "Twenty donors' levels were 0.15 eV from measured ones on average, but the seven deeper than 0.1 eV were 0.4 off and the worst 1.4; formation energies were 0.5 eV off for Schottky and Frenkel pairs, nearly all in halides, and a like calculation of neutral oxygen vacancies was 0.8 eV off."}}, "run_times": {"this_property": ["Our DFT code, r²SCAN single point, 2 runs (16 atoms): 11 s (36 k-points) and 18 s (200 k-points) on 4 vCPUs (AMD EPYC).", "Our DFT code, r²SCAN single point with band energies, 2 runs (16 atoms, 36 k-points): 21 s (bands at 42 k-points) and 29 s (bands at 3 k-points) on 4 vCPUs.", "Our DFT code, HSE06 single point with band energies (16 atoms, 49 k-points, bands at 3 k-points): 3.7 min on 16 vCPUs (Intel Xeon).", "Our DFT code, r²SCAN single point with band energies (16 atoms, 64 k-points, bands at 4 k-points): 18 s on 4 vCPUs (Intel Xeon 6975P-C).", "Our DFT code, r²SCAN DFPT Γ-point phonons, permittivity and Born charges with their ground state (16 atoms, 64 k-points, 288-point k-mesh for the density and further k-points of its own for the field's response): 3.0 min on 16 vCPUs (AMD EPYC).", "pydefect, finite-size charge corrections, 14 runs: 2 to 4 s each on 4 vCPUs (Intel Xeon), summing to 40 s.", "Its runs, timed or not, include those on the perfect crystal, and any on an element, but not those behind its hull of competing phases."]}}